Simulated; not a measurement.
{"formula": "EuAuCd", "space_group": "Pnma", "property": "orbital make-up of the electronic states", "method": {"name": "r²SCAN, with Löwdin's projections of the states", "program": "our DFT code", "known_error": "In our tests on 61 crystals, our DFT code and VASP agreed within 0.05 eV on a centre and 1 point on a share nine times in ten, but another choice of orbitals often changes a share by 10 to 60% of itself, and typically moves a centre by 0.1 eV, or by 0.3 for an early metal's d and 0.7 for a metal's p."}, "notes": ["Our DFT code projects the states on free atoms' orbitals, made orthogonal by Löwdin's method, and our own script averages over energy, so counts and shares are approximate.", "A shell's centre is the mean energy of the middle 80% of its filled states, over all its element's atoms, and its marks are the means around their 10% and 90% points. Its count includes its share of the bonds, so a formally empty shell has one too.", "In our tests against measurement (in arXiv:1505.05245 and arXiv:2007.11150), r²SCAN put the d states of Zn and Cd 1.6 to 3.2 eV too high.", "Energies are from the Fermi level, and states are counted down to −12 eV, or −17 for Eu 5d and Cd 4d. A shell may have gaps between its marks, so its centre is a mean and needn't be a level. Weight in a distant band can pull a mark far out, and the centre too.", "Densities of states are of both spins, and are converged to about 5%, except beside narrow peaks and in dips. Those at the Fermi level are averaged over about 0.1 eV, so beside a steep edge they take in its tail.", "The rest of the states lies in shells that aren't named, such as most elements' outer s, or in no orbital, as between the atoms. Most metals' empty p shells aren't projected on, so their neighbours' counts and shares take in part of that weight.", "The d shell of Eu is wide enough to take in part of the neighbours' states, so its weight in the filled states and at the Fermi level can be too high.", "These states are calculated without spin–orbit coupling, which would split Au 5d and Eu 4f.", "The remaining notes are on the crystal's structure and ground state.", "r²SCAN puts Eu's filled 4f levels too high, which narrows the gap of a compound of divalent Eu or closes it, and its volume can be 5% too small.", "r²SCAN can choose the wrong magnetic order in a metal."], "caution": "The crystal's structure or ground state is in some doubt; see the notes after the results.", "structure": {"cell": {"a": 7.513, "b": 4.481, "c": 8.839}, "sites": [["Eu", "4c", 0.0408, 0.25, 0.1832], ["Au", "4c", 0.2554, 0.25, 0.8741], ["Cd", "4c", 0.1425, 0.25, 0.5604]], "relaxed_in": "r²SCAN", "starting_structure": "a measured one from the Crystallography Open Database"}, "values": {"filled_shells": {"Eu 5d": {"electrons_per_atom": 1.9, "centre_eV": -2.66, "lower_mark_eV": -5.8, "upper_mark_eV": -0.3}, "Eu 4f": {"electrons_per_atom": 6.9, "centre_eV": -0.39, "lower_mark_eV": -0.5, "upper_mark_eV": -0.3}, "Au 5d": {"electrons_per_atom": 9.7, "centre_eV": -4.8, "lower_mark_eV": -5.4, "upper_mark_eV": -4.3}, "Cd 4d": {"electrons_per_atom": 9.9, "centre_eV": -9.14, "lower_mark_eV": -9.3, "upper_mark_eV": -8.9}}, "states_at_the_fermi_level_per_eV_per_atom": 0.7, "mean_states_per_eV_per_atom_in_ranges_from_the_fermi_level": {"−1.5 to 0 eV": 1.88, "−0.3 to 0 eV": 1.16, "0 to 0.3 eV": 0.54, "0 to 1.5 eV": 0.6}, "shares_at_the_fermi_level_percent": {"Eu 5d": 35, "Eu 4f": 27, "Au 5d": 2, "the rest": 34}, "states_at_the_fermi_level_per_eV_per_atom_of_its_element": {"Eu 5d": 0.74, "Eu 4f": 0.57, "Au 5d": 0.052, "Cd 4d": 0.006}}, "ground_state": {"method": "r²SCAN", "program": "our DFT code", "energy_above_hull_meV_per_atom": 0, "magnetic_order": "antiferromagnetic"}, "notes_on_the_results": {"notes": ["Within 1.5 eV of the Fermi level the density of states, per eV and atom and averaged over about 0.1 eV, is highest (9.88) at −0.40 eV. It stays above half of that from −0.47 to −0.28 eV. Within 1.5 eV of the Fermi level it is lowest (0.25) at −1.40 eV.", "The remaining notes are on the crystal's structure and ground state.", "Spin–orbit coupling takes the ground state's density of states at the Fermi level from 0.70 to 0.87 per eV per atom. So large a change may come from a sharp peak, and is then unreliable."]}, "run_times": {"this_property": ["Our DFT code, r²SCAN single point with density of states (24 atoms, 80 k-points, 576-point k-mesh for the density of states, spin-polarised): 5.2 min on 16 vCPUs (AMD EPYC)."]}}